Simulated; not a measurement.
{"formula": "Y8AuSb3Te4", "space_group": "R-3m", "property": "plasma frequency and Fermi velocity", "method": {"name": "r²SCAN+rVV10", "program": "The DFT code and BoltzTraP2 26.3.1", "known_error": "In our tests on 28 metals, its plasma frequencies missed the measured ones by 13% in the median and were mostly too high, most of all in the magnets Fe and FeSn, at 1.7 and 2.6 times the measured."}, "notes": ["BoltzTraP2 interpolated the bands from 891 irreducible k-points. The sums over the Fermi surface are at 300 K, without spin–orbit coupling. The plasma frequency is Drude's, unscreened. All electrons are taken to have one mean free path λ, which isn't calculated. Correlations that make electrons heavier are left out.", "These are the figures of the magnetic order that is given, and can change much with that order."], "caution": "The crystal's structure or ground state is in some doubt; see the notes after the results.", "structure": {"cell": {"a": 8.66, "c": 21.439}, "sites": [["Y", "6c", 0, 0, 0.254], ["Y", "18h", 0.1602, 0.8398, 0.0775], ["Au", "3a", 0, 0, 0], ["Sb", "9e", 0.5, 0, 0], ["Te", "3b", 0, 0, 0.5], ["Te", "9d", 0.5, 0, 0.5]], "relaxed_in": "r²SCAN+rVV10", "starting_structure": "a calculated one from the Alexandria database"}, "values": {"plasma_frequency_eV": 2.25, "rms_fermi_velocity_1e5_m_per_s": 3.68, "resistivity_times_mean_free_path_1e-16_ohm_m2": 41.8, "lowest_plasma_frequency_eV": 2.23, "highest_plasma_frequency_eV": 2.3, "resistivity_times_mean_free_path_along_best_axis_1e-16_ohm_m2": 41.6, "resistivity_times_mean_free_path_along_worst_axis_1e-16_ohm_m2": 41.9, "spin_polarisation_of_current_percent": 8}, "ground_state": {"method": "r²SCAN+rVV10", "program": "dft", "energy_above_hull_meV_per_atom": 27, "magnetic_order": "ferromagnetic", "kind_of_order_is_decided_in_this_method": false}, "notes_on_the_results": {"notes": ["The plasma frequency is 2.23 eV in the ab plane and 2.30 along c, with a root mean square of 2.25.", "The resistivity times λ is 41.9 × 10⁻¹⁶ Ω m² in the ab plane and 41.6 along c, with a harmonic mean of 41.8.", "The mean plasma frequency is 1.66 eV for the majority spin and 1.53 eV for the minority spin, which add in squares. In these sums the two spins have 0.10 and 0.31 states per eV and atom, with root-mean-square velocities of 5.46 and 2.87 × 10⁵ m/s. With one relaxation time, the current's spin polarisation is 8%, in favour of the majority spin.", "The remaining notes are on the crystal's structure and ground state.", "The magnetic order is undecided, since the lowest states are too close to rank with confidence. DFT often gives a metal weak moments that the real one lacks, so this one's may not be real."]}, "run_times": {"this_property": ["r²SCAN+rVV10 single point with band energies, 10 runs (16 atoms, 8×8×8 k-mesh, spin-polarised): from 87 s (bands at 28 k-points) to 4.7 min (bands at 320 k-points) on 16 vCPUs (Intel Xeon), summing to 28 min.", "BoltzTraP2, band interpolation and Boltzmann transport, 5 runs (16 atoms): from 3 s (12 bands, 28 irreducible k-points) to 10 s (12 bands, 891 irreducible k-points) on 4 vCPUs (AMD EPYC), summing to 25 s.", "Together these used 7.5 vCPU-hours."]}}